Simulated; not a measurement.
{"formula": "MnIn3O6", "space_group": "R-3", "property": "orbital make-up of the electronic states", "method": {"name": "r²SCAN+U (U = 1.7 eV on Mn), with Löwdin's projections of the states", "program": "our DFT code", "known_error": "In our tests on eleven compounds of Cr to Ni, VASP's U, which acts on other orbitals than our DFT code's, gave the d states 1 to 9 points more of the valence edge, in one made the lowest empty state another band's, and moved the d states' centre up by up to 0.4 eV and the anion's p down by up to 0.6 in the five where those were compared, while another choice of orbitals often changes a share by 10 to 60% of itself."}, "notes": ["Our DFT code projects the states on free atoms' orbitals, made orthogonal by Löwdin's method, and our own script averages over energy, so counts and shares are approximate.", "A shell's centre is the mean energy of the middle 80% of its filled states, over all its element's atoms, and its marks are the means around their 10% and 90% points. Its count includes its share of the bonds, so a formally empty shell has one too.", "What a shell has below the lowest energy that is counted, as in the 2s bands of N, O and F, is left out, so its count can be short.", "Energies are from the valence-band top, and states are counted down to −12 eV, or −17 for In 5s. A shell may have gaps between its marks, so its centre is a mean and needn't be a level. Weight in a distant band can pull a mark far out, and the centre too.", "The U lowers the filled states of the shell that it acts on and raises the empty ones, so these figures depend on its size.", "The shares of the highest filled and the lowest empty state are means over any states that are degenerate with them. Those within 0.3 eV can differ, since a flatter band nearby can outweigh that state.", "The rest of the states lies in shells that aren't named, such as most elements' outer s, or in no orbital, as between the atoms. At the lowest empty state it is so large that the named shells are a poor description. Most metals' empty p shells aren't projected on, so their neighbours' counts and shares take in part of that weight.", "These states are calculated without spin–orbit coupling, which would split In 5p.", "The remaining notes are on the crystal's structure and ground state.", "In our tests on oxides of divalent Mn or Ni, the gap in r²SCAN with a U was mostly too narrow, by up to 1.8 eV.", "r²SCAN+U can choose the wrong magnetic order, or give one to a crystal that really has none."], "caution": "The crystal's structure or ground state is in some doubt; see the notes after the results.", "values": {"filled_shells": {"Mn 3d": {"electrons_per_atom": 4.9, "centre_eV": -3.93, "lower_mark_eV": -6.9, "upper_mark_eV": -0.9}, "In 5s": {"electrons_per_atom": 0.5, "centre_eV": -6.39, "lower_mark_eV": -7.4, "upper_mark_eV": -4.1}, "In 5p": {"electrons_per_atom": 0.7, "centre_eV": -4.68, "lower_mark_eV": -6.4, "upper_mark_eV": -2.9}, "O 2p": {"electrons_per_atom": 5.0, "centre_eV": -3.89, "lower_mark_eV": -6.4, "upper_mark_eV": -2.2}}, "shares_within_0.3_eV_of_the_valence_band_top_percent": {"Mn 3d": 52, "O 2p": 40, "In 5p": 3, "In 5s": 1, "the rest": 5}, "shares_within_0.3_eV_of_the_conduction_band_bottom_percent": {"Mn 3d": 46, "O 2p": 40, "In 5p": 3, "In 5s": 3, "the rest": 8}, "shares_of_the_highest_filled_state_percent": {"Mn 3d": 50, "O 2p": 45, "In 5p": 2, "In 5s": 1, "the rest": 3}, "shares_of_the_lowest_empty_state_percent": {"In 5s": 52, "O 2p": 5, "the rest": 42}, "other_spins_edge_below_the_valence_band_top_eV": 1.89, "other_spins_edge_above_the_conduction_band_bottom_eV": 0.08, "top_and_bottom_have_opposite_spins": false}, "structure": {"cell": {"a": 9.092, "c": 10.446}, "sites": [["Mn", "3a", 0, 0, 0], ["Mn", "3b", 0, 0, 0.5], ["In", "18f", 0.0428, 0.268, 0.2053], ["O", "18f", 0.0232, 0.221, 0.4025], ["O", "18f", 0.0311, 0.1801, 0.886]], "relaxed_in": "r²SCAN+U (U = 1.7 eV on Mn)", "starting_structure": "a calculated one from the Alexandria database"}, "ground_state": {"method": "r²SCAN+U", "program": "our DFT code", "energy_above_hull_meV_per_atom": 48, "magnetic_order": "ferromagnetic"}, "notes_on_the_results": {"notes": ["The remaining notes are on the crystal's structure and ground state.", "The electrons with a U may settle in several states, and this is the lowest that a search found in this cell."]}, "run_times": {"this_property": ["Our DFT code, r²SCAN+U single point with density of states (20 atoms, 5×5×5 k-mesh, 9×9×9 k-mesh for the density of states, spin-polarised): 56 s on 16 vCPUs (AMD EPYC)."]}}